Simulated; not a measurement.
{"formula": "InGaSnF6", "space_group": "P3m1", "property": "spontaneous polarisation and its reversal", "method": {"name": "r²SCAN+rVV10, by the Berry phase along a path from a relaxed non-polar structure, at 0 K", "program": "The DFT code, with our own scripts for that structure, the path, the branch and the barrier", "known_error": "In our tests on 22 ferroelectric phases, the polarisation at 0 K was typically 28% from the one measured at finite temperature and usually too high, by half or more in all five with barriers under 5 meV per atom. At worst it was 6.6 times the measured one in SrBi₂Ta₂O₉ and 3.5 times in Sn₂P₂S₆, or 1.9 and 2.3 times other published values, which we took up only after seeing those misses. No measurement tests the barrier or the field."}, "notes": ["The polarisation by this route is the change from the reference, a non-polar structure halfway to the reversed crystal, on the one branch that the Berry phase follows over 7 points of a path from there to the crystal, which are interpolated and not relaxed. It is the charge that this route carries, and one that moves other atoms, or turns whole molecules, can give another size or the opposite sign.", "The reference was relaxed with its symmetry held, and is given with its own axes, origin and order of sites.", "The shifts of the crystal's sites run from the reference to the crystal, and are measured from the mean of the F atoms.", "The reference is the top of the path. Another route could be easier.", "The ideal field comes from the path's steepest slope of the energy against the polarisation, with the whole crystal turning over at once. Real crystals switch at far lower fields, by moving the walls between domains, if they don't break down first.", "Of four far references that were found, DFT was given only the two that a learned potential, PET-OMat, chose after relaxing each itself. No value here is the potential's.", "References were sought only in the crystal's primitive cell. An antipolar order that needs a larger cell wasn't tried, and could lie far lower, even below the crystal.", "Where a cation has a lone pair, as Pb, Bi and Sn can, r²SCAN can greatly overstate the polar distortion, as it did in PbTiO₃ and Sn₂P₂S₆.", "Beside a near reference, a far one is taken for the top of the polar well only where a firm path with a low barrier leads to it.", "The values leave out spin–orbit coupling.", "The remaining notes are on the crystal's structure and ground state.", "The gap of a halide in r²SCAN+rVV10 is typically 25 to 35% too narrow, by our tests."], "caution": "Some of these results are doubtful; see the notes after them.", "values": {"spontaneous_polarisation_μC_per_cm2": null, "switching_barrier_upper_bound_meV_per_atom": 299, "polar_well_depth_upper_bound_meV_per_atom": 299, "ideal_switching_field_upper_bound_MV_per_cm": 64.5, "polarisation_by_this_route_μC_per_cm2": 92.9, "its_components_along_the_axes_μC_per_cm2": {"c": -92.9}, "quanta_between_branches_μC_per_cm2": {"c": 57.1}, "shifts_along_the_polarisation_Å": {"In": 0.94, "Ga": 1.23, "Sn": 0.84, "F1": 0.22, "F2": -0.22}, "reference_band_gap_eV": 1.27, "reference_energy_above_the_crystal_meV_per_atom": 299, "reference_structure": {"space_group": "P-6m2", "cell": {"a": 6.166, "c": 3.797}, "sites": [["In", "1a", 0, 0, 0], ["Ga", "1d", "1/3", "2/3", 0.5], ["Sn", "1f", "2/3", "1/3", 0.5], ["F", "3j", 0.5075, 0.4925, 0], ["F", "3k", 0.168, 0.832, 0.5]]}}, "structure": {"cell": {"a": 5.692, "c": 4.987}, "sites": [["In", "1a", 0, 0, 0], ["Ga", "1b", "1/3", "2/3", 0.4426], ["Sn", "1c", "2/3", "1/3", 0.5212], ["F", "3d", 0.174, 0.826, 0.6454], ["F", "3d", 0.4981, 0.5019, 0.2327]], "relaxed_in": "r²SCAN+rVV10", "starting_structure": "a calculated one from the Alexandria database"}, "ground_state": {"method": "r²SCAN+rVV10", "program": "dft", "energy_above_hull_meV_per_atom": 80, "magnetic_order": "none"}, "notes_on_the_results": {"notes": ["The polarisation is given as this route's and not as the crystal's, since another route gives a different one, and might be the easier if the paths were relaxed.", "The path has a gap at every point that was calculated.", "The search went on to far references, which take a large shear, or a shift of over 1.2 Å for some atom or 0.56 Å as a root mean square. Their paths' values are printed only for comparison, since a real crystal may well not switch by so long a route.", "A far one, in space group P-6, lies 186 meV per atom above the crystal. Its unrelaxed path's barrier is 186 meV per atom, and it carries 7.2 μC/cm².", "The remaining notes are on the crystal's structure and ground state.", "The crystal's relaxation began in space group P3 with 9 atoms in the primitive cell, and ended within 0.03 Å of the higher symmetry of space group P3m1."]}, "run_times": {"this_property": ["r²SCAN+rVV10 relaxation, 4 runs (9 atoms): from 8 s (4×4×4 k-mesh, 2 steps) to 18 s (80 k-points, 9 steps) on 4 vCPUs (AMD EPYC), summing to 51 s.", "r²SCAN+rVV10 relaxation, 5 runs (9 atoms): from 6 s (360 k-points, 2 steps) to 15 s (336 k-points, 5 steps) on 16 vCPUs (AMD EPYC), summing to 52 s.", "r²SCAN+rVV10 single point with band energies, 4 runs (9 atoms): from 8 s (96 k-points, bands at 24 k-points) to 15 s (4×4×4 k-mesh, bands at 74 k-points) on 4 vCPUs (AMD EPYC), summing to 45 s.", "r²SCAN+rVV10 single point with Berry-phase polarisation, 17 runs (9 atoms): from 7 s (5×5×5 k-mesh) to 12 s (324 k-points) on 4 vCPUs (AMD EPYC), summing to 2.7 min.", "The learned potential PET-OMat, screening of polarisation-switching paths (9 atoms, 4 paths): 30 s on 4 vCPUs (AMD EPYC).", "Together these used 33 vCPU-minutes."]}}